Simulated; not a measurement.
{"formula": "YSb", "space_group": "Fm-3m", "property": "the elastic constants, and the bulk, shear and Young's moduli", "method": {"name": "small strains, starting from the crystal as relaxed in RPBE", "program": "our DFT code", "run_in": "RPBE", "as_run": ["Our DFT code strained the relaxed crystal, in RPBE."], "in_general": "The cell is strained slightly along each independent direction, its atoms are relaxed, and the elastic constants are read from the stresses, in the ground state's own method and magnetic order. The moduli are Hill's means for a dense polycrystal at 0 K. They say how a perfect crystal gives at first, and nothing of when it yields or breaks. Our DFT code, VASP or ABINIT gives the forces and stresses, and our own scripts fit the constants to them. Outside our DFT code they also relax the atoms, and they correct VASP's stress for its cutoff."}, "notes": ["Our DFT code strained the relaxed crystal, in RPBE."], "structure": {"cell": {"a": 6.263}, "sites": [["Y", "4a", 0, 0, 0], ["Sb", "4b", 0.5, 0.5, 0.5]], "relaxed_in": "RPBE", "starting_structure": "a measured one from the Crystallography Open Database"}, "values": {"bulk_modulus_in_GPa": 56, "shear_modulus_in_GPa": 34, "Young's_modulus_in_GPa": 84}, "notes_on_the_results": {"notes": ["Elastic constants in GPa (atoms relaxed under strains of about 2%): C₁₁ = 133, C₁₂ = 18.0, C₄₄ = 23.3.", "A polycrystal, by Hill's mean: bulk modulus 56.3 GPa, shear modulus 33.7 GPa, Young's modulus 84.3 GPa, Poisson's ratio 0.25."]}, "run_times": {"this_calculation": ["Our DFT code, RPBE relaxation in a fixed cell for the elastic constants, 2 runs (2 atoms, 19×19×19 k-mesh, 1 step): 3 s each on 16 vCPUs (AMD EPYC)."]}}